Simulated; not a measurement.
{"formula": "ZrCoSi", "space_group": "Pnma", "property": "thermal expansion", "method": {"name": "the quasi-harmonic approximation to first order (Grüneisen's relation), by finite displacements in r²SCAN", "program": "The DFT code for the forces and stresses, with our own scripts for the phonons and their sums", "known_error": "In our test of r²SCAN on 24 metals, mostly elements, the mean coefficient near 300 K was typically 10% from the measured one, and nine in ten were within 27%, while along an axis r²SCAN and PBEsol differed by up to 7 × 10⁻⁶/K in seven metals, and by 17 in a layered one."}, "notes": ["The phonons are frozen waves at one special wavevector, in a supercell of 48 atoms, with the crystal pulled and pushed by up to 0.8%.", "The modes and the stiffness are kept as at 0 K, so above 300 K a real crystal's coefficient usually rises further than these do.", "The full quasi-harmonic approximation, which lets the crystal soften as it swells and here, as a simplification, takes each frequency as a straight line in the strain, is no surer than the first order.", "The listed modes are at the volume of 0 K, and their Grüneisen parameters are for pressure from all sides. A single mode's is less sure than a group's, above all at a low frequency.", "In a metal the axes are much less sure than their mean.", "Left out are defects, melting and other changes of phase, and any anharmonicity beyond the modes' shift with strain.", "The spins are held in their order of 0 K at every temperature, so the change of volume as that order is lost, as in Invar, is left out too, as is their heat capacity.", "Heat's excitation of an ion's low-lying d or f levels isn't calculated, so where such levels are unequally filled the axes can be far off.", "In our test of r²SCAN on magnetic metals, the mean coefficient was 1% too high for Fe, 18% too high for Co, 19% too low for Ni (against values from memory), and 2.4 times the measured one for Cr, which is near its Néel point.", "A mean coefficient is over the directions, and at one temperature unless a range is named. The bulk moduli are Reuss's bound. Those at 0 and 300 K are the static lattice's at those temperatures' volumes, so they have only the softening that comes from swelling. The modes are grouped by frequency, and their Grüneisen parameters are weighted by heat capacity. Those, the thermal pressures and any compliances are at the volume of 0 K with zero-point motion, and the mean coefficient is the thermal pressure over three times the modulus there.", "Wavevectors q are in the reciprocal axes of the conventional cell.", "The remaining notes are on the crystal's structure and ground state.", "r²SCAN can give a metal moments that are too large, or that the real one lacks, and can choose the wrong order."], "caution": "The crystal's structure or ground state is in some doubt; see the notes after the results.", "values": {"mean_linear_expansion_at_300_K_1e-6_per_K": 7.7, "expansion_by_axis_at_300_K_1e-6_per_K": {"a": 7.3, "b": 9.5, "c": 6.3}, "thermal_pressure_by_axis_at_300_K_MPa_per_K": {"a": 3.6, "b": 3.5, "c": 3.8}, "compliances_at_0_K_per_TPa": {"S11": 4.02, "S22": 6.74, "S33": 6.09, "S12": -0.54, "S13": -1.38, "S23": -3.3}, "mean_linear_expansion_by_temperature_1e-6_per_K": {"100 K": 3.9, "200 K": 6.8, "300 K": 7.7, "400 K": 8.1, "500 K": 8.2, "700 K": 8.3, "1000 K": 8.3, "1300 K": 8.2}, "mean_linear_expansion_from_300_to_1000_K_1e-6_per_K": 8.2, "fully_quasi_harmonic_expansion_at_300_K_1e-6_per_K": 8.0, "electrons_part_of_expansion_1e-6_per_K": -0.1, "mean_gruneisen_parameter_at_300_K": 1.43, "mean_frequency_by_third_of_the_modes_cm-1": {"lowest": 139, "middle": 198, "highest": 359}, "gruneisen_parameter_by_third_of_the_modes": {"lowest": 1.2, "middle": 1.6, "highest": 1.6}, "part_of_mean_expansion_by_third_of_the_modes_1e-6_per_K": {"lowest": 2.3, "middle": 3.0, "highest": 2.5}, "thermal_pressure_at_300_K_MPa_per_K": 3.6, "zero_point_swelling_percent_of_volume": 0.45, "volume_at_300_K_Å3_per_atom": 14.9, "density_at_300_K_g_per_cm3": 6.62, "static_bulk_modulus_GPa": 159, "bulk_modulus_at_0_K_GPa": 156, "bulk_modulus_at_300_K_GPa": 153, "heat_capacity_at_constant_pressure_at_300_K_J_per_K_mol_atoms": 22.8, "specific_heat_at_300_K_J_per_g_K": 0.384, "electrons_part_of_heat_capacity_J_per_K_mol_atoms": 0.4, "calculated_wavevectors": [{"at": "q = (1/4, 1/4, 1/4)", "modes_as_cm-1_and_gruneisen_parameter": [[83, 0.8], [101, 1.2], [118, 0.6], [131, 1.0], [134, 1.1], [140, 1.3], [146, 1.4], [154, 1.3], [159, 1.5], [161, 1.5], [168, 1.4], [173, 1.62], [178, 1.6], [183, 1.73], [186, 1.41], [189, 2.02], [192, 1.82], [193, 1.71], [202, 1.63], [204, 1.32], [207, 1.46], [209, 1.69], [214, 1.66], [221, 1.57], [308, 1.77], [315, 1.77], [316, 1.86], [319, 1.83], [352, 1.6], [355, 1.59], [361, 1.65], [365, 1.62], [400, 1.38], [402, 1.36], [406, 1.36], [406, 1.36]]}]}, "structure": {"cell": {"a": 6.448, "b": 3.896, "c": 7.056}, "sites": [["Zr", "4c", 0.0013, 0.25, 0.1955], ["Co", "4c", 0.1495, 0.25, 0.5657], ["Si", "4c", 0.2855, 0.25, 0.8948]], "relaxed_in": "r²SCAN", "starting_structure": "a calculated one from the Materials Project"}, "ground_state": {"method": "r²SCAN", "program": "dft", "energy_above_hull_meV_per_atom": 0, "magnetic_order": "ferromagnetic", "kind_of_order_is_decided_in_this_method": false}, "notes_on_the_results": {"notes": ["As a check, a set that samples the zone more coarsely (2 special wavevectors, in supercells of up to 24 atoms) gives a mean coefficient of 7.7 × 10⁻⁶/K and a mean Grüneisen parameter of 1.42, both at 300 K. Along an axis the two sets' coefficients differ by up to 0.4 × 10⁻⁶/K. Both sets were chosen by the learned potential PET-OMat, which gives 10.1 × 10⁻⁶/K for the mean coefficient at 300 K, on a structure that the potential relaxed and DFT didn't.", "In the coarser set of wavevectors, the Grüneisen parameters of the groups of modes differ by up to 0.03, and their mean frequencies by up to 1%.", "No mode at these wavevectors has a negative Grüneisen parameter.", "In DFT the crystal has no imaginary mode at the wavevectors that were calculated for these numbers, near the volume that zero-point motion gives it. The electrons are smeared by 0.25 eV, which can hide an instability that comes from states near the Fermi level. The crystal is stable throughout the zone in the learned potential PET-OMat, on a structure that the potential relaxed and DFT didn't.", "A separate calculation of its harmonic spectrum, by frozen waves, found no imaginary mode at its own wavevectors.", "The remaining notes are on the crystal's structure and ground state.", "The magnetic order is undecided, since the lowest states are too close to rank with confidence."]}, "run_times": {"this_property": ["The learned potential PET-OMat, relaxation, and quasi-harmonic phonons in supercells (12-atom unit cell): 84 s on 4 vCPUs (Intel Xeon).", "r²SCAN single point, 202 runs (spin-polarised): from 13 s (12 atoms, 320 k-points) to 7.7 min (48 atoms, 48 k-points) on 16 vCPUs, summing to 11 h.", "Together these used 170 vCPU-hours."]}}